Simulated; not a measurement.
{"material": "amorphous Ti₀.₈Hf₀.₂O₂ on InP", "family": "amorphous insulators on silicon, germanium and other cubic channels", "design": {"channel": "InP", "host": "Ti", "guest": "Hf", "share": 0.2, "nitrogen": 0}, "what": "one cell of amorphous Ti₀.₈Hf₀.₂O₂", "formula": "Hf7Ti28O70", "method": "Quenched from the melt with the learned potential PET-MAD, which also gave the vibrations, and relaxed with its cell in r²SCAN (our DFT code). The gap with vibrations is from one snapshot, so its difference from the gap at rest is noisy. A gap is at Γ. It passes over one filled level for every 20 anions, and up to as many empty ones that are spread over fewer than ten atoms. The number of empty levels that are passed over is 0 in r²SCAN, 0 in HSE06, and in dielectric-dependent PBE0 0 at rest and 4 in the snapshot. So those four gaps may not all end on the same level. With no empty level passed over in each, and the same filled ones, the gaps would be 3.42, 4.64, 5.07 and 4.57 eV. Our DFT code is version 0.2.0, and VASP is version 6.6.1, in our patched build r10. PET-MAD gives forces in two ways, as the gradient of its energy and by a quicker direct prediction, which needn't agree with it. This cell was quenched with the gradient, and the glasses in the method's own check against measurements with the direct forces. The optical permittivity is from r²SCAN in VASP.", "check_against_measurements": {"summary": "This method failed its check, against internal photoemission from one group on 12 channels and photoemission from seven groups on silicon. Between channels, a change in the insulator's conduction edge over the channel's valence edge was 0.68 eV off (root mean square), where 0.5 was allowed and predicting no change gives 0.70. A change of insulator was 0.69 eV off for electrons, against 0.64, and 0.87 for holes, against 0.92. Without silica, both were about twice as far off as predicting no change. Against internal photoemission, the conduction edges of insulators other than silica lay 0.5 eV too low on silicon, on average, and 0.5 eV too high on germanium. Barriers for holes were 0.7 eV too high on average, and Al₂O₃'s and HfO₂'s on silicon 0.9 to 2.3 eV too high. Nine of the alloy channels weren't compared, SiGe among them. The channel's gap, which the barrier for electrons subtracts, is unchecked, as are the density, the permittivity and the bonds.", "properties": {}}, "caveats": ["By our own rule, a cell is partly crystallised if its cations' strongest Bragg peak is over half a perfect crystal's. Glassy ones have 0.15 to 0.4 of it, and some lie between.", "The hybrid's gaps of these glasses can miss those of real films by about 2 eV either way. Silica's is 9.9 eV against a measured 8.9 (Afanas'ev and Stesmans, 2000)."], "quench_ps": 14.4, "partly_crystallised": false, "density_g_cm3": 4.524, "optical_permittivity_zz": 4.623, "gap_ev": {"r2scan": 3.422, "hse06": 4.635, "dielectric_dependent_pbe0": 5.074, "dielectric_dependent_pbe0_with_vibrations": 4.978}, "cations": {"Hf": {"anions_around": 6.143, "median_bond_angstrom": 2.107}, "Ti": {"anions_around": 5.571, "median_bond_angstrom": 1.921}}, "largest_force_left_ev_angstrom": 0.042, "structure_from_learned_potential": {"lattice_angstrom": [[11.112, 0.0, 0.0], [0.0, 11.112, 0.0], [0.0, 0.0, 11.112]], "sites_fractional": [["Hf", 0.1488, 0.1106, 0.7632], ["O", 0.9159, 0.8916, 0.4344], ["O", 0.1197, 0.9835, 0.8892], ["Ti", 0.1993, 0.422, 0.1283], ["O", 0.9656, 0.5124, 0.0041], ["O", 0.0971, 0.8525, 0.2848], ["O", 0.5437, 0.0576, 0.4443], ["O", 0.4469, 0.3825, 0.5441], ["O", 0.5427, 0.5714, 0.6496], ["O", 0.3213, 0.6272, 0.631], ["O", 0.8497, 0.7415, 0.1047], ["O", 0.5192, 0.1548, 0.6467], ["O", 0.9384, 0.6615, 0.3512], ["O", 0.2745, 0.255, 0.2019], ["Ti", 0.986, 0.9758, 0.3011], ["Hf", 0.4476, 0.2517, 0.1271], ["Ti", 0.4823, 0.7262, 0.6196], ["O", 0.1798, 0.313, 0.6847], ["Hf", 0.4341, 0.0935, 0.8172], ["Ti", 0.6645, 0.3621, 0.2763], ["O", 0.3473, 0.2125, 0.4515], ["Ti", 0.6072, 0.0048, 0.6133], ["Ti", 0.3022, 0.6362, 0.8003], ["O", 0.5622, 0.858, 0.5407], ["O", 0.9579, 0.1162, 0.7105], ["O", 0.6479, 0.3181, 0.456], ["O", 0.9288, 0.1089, 0.4353], ["Ti", 0.2319, 0.1557, 0.3259], ["O", 0.1685, 0.3971, 0.9822], ["O", 0.214, 0.8063, 0.7671], ["O", 0.6189, 0.4283, 0.873], ["O", 0.14, 0.5526, 0.8146], ["Ti", 0.881, 0.4677, 0.6239], ["Ti", 0.6657, 0.5647, 0.7711], ["O", 0.138, 0.7504, 0.5185], ["Ti", 0.1007, 0.3804, 0.817], ["O", 0.5063, 0.6297, 0.1474], ["O", 0.2197, 0.5043, 0.4459], ["O", 0.6104, 0.5064, 0.3453], ["Ti", 0.2753, 0.6546, 0.4651], ["Hf", 0.5084, 0.517, 0.0073], ["O", 0.7611, 0.029, 0.6018], ["Hf", 0.2615, 0.3553, 0.5304], ["Ti", 0.2228, 0.8848, 0.6262], ["Ti", 0.5345, 0.6779, 0.2959], ["Ti", 0.6684, 0.2856, 0.9332], ["O", 0.2507, 0.6955, 0.9511], ["Ti", 0.0811, 0.6302, 0.9622], ["O", 0.8301, 0.2945, 0.9977], ["O", 0.3724, 0.4234, 0.0974], ["Ti", 0.5134, 0.2204, 0.4821], ["Ti", 0.4477, 0.9214, 0.1017], ["Ti", 0.439, 0.9288, 0.4079], ["Ti", 0.9235, 0.0116, 0.5772], ["O", 0.1067, 0.9986, 0.6], ["O", 0.5731, 0.9618, 0.773], ["O", 0.4482, 0.0707, 0.1478], ["O", 0.8117, 0.2894, 0.2599], ["O", 0.2924, 0.8568, 0.1137], ["O", 0.5793, 0.8733, 0.0158], ["O", 0.3936, 0.5252, 0.8687], ["O", 0.954, 0.3844, 0.7479], ["O", 0.3082, 0.0147, 0.6962], ["O", 0.8812, 0.0463, 0.942], ["O", 0.5223, 0.1981, 0.9544], ["O", 0.7314, 0.2077, 0.8109], ["O", 0.8247, 0.57, 0.7899], ["O", 0.978, 0.7326, 0.8744], ["Ti", 0.8924, 0.1762, 0.8585], ["O", 0.086, 0.8025, 0.0462], ["O", 0.9271, 0.3871, 0.4893], ["O", 0.6846, 0.7318, 0.7124], ["O", 0.2924, 0.6989, 0.3066], ["O", 0.3716, 0.9583, 0.9351], ["O", 0.0562, 0.2292, 0.8817], ["O", 0.5277, 0.2589, 0.2876], ["O", 0.4655, 0.6351, 0.4508], ["O", 0.1414, 0.2684, 0.4253], ["O", 0.6075, 0.6489, 0.9148], ["O", 0.7821, 0.8388, 0.8774], ["O", 0.6014, 0.3666, 0.1017], ["O", 0.9046, 0.9634, 0.1691], ["O", 0.1528, 0.5884, 0.135], ["Ti", 0.2263, 0.869, 0.9375], ["Ti", 0.9001, 0.4039, 0.1056], ["O", 0.925, 0.8468, 0.6467], ["O", 0.448, 0.7559, 0.7749], ["O", 0.3077, 0.0076, 0.3572], ["O", 0.9181, 0.629, 0.5978], ["Ti", 0.6154, 0.8161, 0.8668], ["O", 0.0356, 0.3645, 0.2013], ["Ti", 0.5787, 0.4761, 0.5118], ["Ti", 0.1866, 0.7548, 0.1927], ["Ti", 0.9751, 0.7448, 0.4884], ["Hf", 0.9181, 0.8765, 0.0046], ["O", 0.3501, 0.8302, 0.524], ["O", 0.7901, 0.5023, 0.1843], ["O", 0.0826, 0.1137, 0.2703], ["O", 0.486, 0.8496, 0.2716], ["Hf", 0.9673, 0.2696, 0.3609], ["O", 0.7168, 0.4595, 0.6199], ["O", 0.2922, 0.188, 0.8465], ["Ti", 0.8197, 0.6606, 0.236], ["Ti", 0.858, 0.7373, 0.7517], ["O", 0.6881, 0.7248, 0.3076]]}, "structure_after_r2scan": {"lattice_angstrom": [[11.337, 0.071, 0.05], [0.071, 11.19, 0.05], [0.05, 0.05, 10.734]], "sites_fractional": [["Hf", 0.1456, 0.1155, 0.7662], ["O", 0.9145, 0.8944, 0.4293], ["O", 0.1075, 0.9818, 0.8926], ["Ti", 0.2048, 0.4178, 0.1326], ["O", 0.9862, 0.4895, 0.9764], ["O", 0.0958, 0.8493, 0.2893], ["O", 0.54, 0.0586, 0.4462], ["O", 0.4431, 0.3842, 0.5432], ["O", 0.5393, 0.5686, 0.6558], ["O", 0.3258, 0.6238, 0.6333], ["O", 0.8637, 0.7498, 0.1002], ["O", 0.517, 0.1531, 0.6529], ["O", 0.9453, 0.6618, 0.3468], ["O", 0.2758, 0.2541, 0.2067], ["Ti", 0.9917, 0.9792, 0.2967], ["Hf", 0.4455, 0.2497, 0.1293], ["Ti", 0.4834, 0.7253, 0.6207], ["O", 0.1777, 0.3145, 0.6969], ["Hf", 0.4278, 0.0906, 0.819], ["Ti", 0.6622, 0.3526, 0.2822], ["O", 0.3441, 0.2124, 0.4613], ["Ti", 0.6085, 0.0053, 0.6142], ["Ti", 0.3065, 0.6356, 0.8059], ["O", 0.5587, 0.8601, 0.5417], ["O", 0.9602, 0.1269, 0.7014], ["O", 0.6434, 0.3162, 0.4629], ["O", 0.9282, 0.1095, 0.4301], ["Ti", 0.2311, 0.1538, 0.3341], ["O", 0.1879, 0.3819, 0.983], ["O", 0.2164, 0.8097, 0.767], ["O", 0.617, 0.4283, 0.8705], ["O", 0.1492, 0.5531, 0.8154], ["Ti", 0.8801, 0.474, 0.6195], ["Ti", 0.6674, 0.566, 0.7711], ["O", 0.1404, 0.7487, 0.5203], ["Ti", 0.0879, 0.3855, 0.8308], ["O", 0.504, 0.6345, 0.1465], ["O", 0.2195, 0.5027, 0.4471], ["O", 0.6162, 0.503, 0.3391], ["Ti", 0.273, 0.6523, 0.4678], ["Hf", 0.5105, 0.5142, 0.0129], ["O", 0.7605, 0.027, 0.6033], ["Hf", 0.259, 0.3552, 0.5377], ["Ti", 0.2234, 0.8902, 0.6221], ["Ti", 0.5441, 0.6805, 0.2957], ["Ti", 0.6645, 0.2845, 0.929], ["O", 0.2502, 0.6981, 0.9573], ["Ti", 0.0824, 0.6311, 0.9583], ["O", 0.8236, 0.2948, 0.9942], ["O", 0.3762, 0.4247, 0.1104], ["Ti", 0.5077, 0.2215, 0.4851], ["Ti", 0.439, 0.9207, 0.1037], ["Ti", 0.4387, 0.9299, 0.4132], ["Ti", 0.922, 0.0127, 0.5768], ["O", 0.1028, 0.9975, 0.5989], ["O", 0.5699, 0.9592, 0.7771], ["O", 0.4397, 0.0691, 0.1521], ["O", 0.8129, 0.2952, 0.2605], ["O", 0.2846, 0.8611, 0.1195], ["O", 0.5729, 0.8706, 0.0218], ["O", 0.3951, 0.5242, 0.8759], ["O", 0.9506, 0.3855, 0.7434], ["O", 0.3037, 0.0205, 0.6908], ["O", 0.8714, 0.0498, 0.9276], ["O", 0.5202, 0.1986, 0.9519], ["O", 0.7306, 0.217, 0.7985], ["O", 0.8238, 0.5708, 0.7924], ["O", 0.9789, 0.7307, 0.8674], ["Ti", 0.8873, 0.1837, 0.8495], ["O", 0.0863, 0.8007, 0.0438], ["O", 0.9275, 0.3936, 0.4826], ["O", 0.6834, 0.7307, 0.7085], ["O", 0.2892, 0.6942, 0.3043], ["O", 0.368, 0.953, 0.9351], ["O", 0.048, 0.2312, 0.8888], ["O", 0.5259, 0.2514, 0.293], ["O", 0.4715, 0.6319, 0.4496], ["O", 0.1394, 0.2673, 0.4331], ["O", 0.6096, 0.6471, 0.919], ["O", 0.7819, 0.837, 0.8787], ["O", 0.6003, 0.3632, 0.1053], ["O", 0.9163, 0.9721, 0.1578], ["O", 0.145, 0.5833, 0.1315], ["Ti", 0.2221, 0.8703, 0.94], ["Ti", 0.9051, 0.4008, 0.0953], ["O", 0.9242, 0.8496, 0.6467], ["O", 0.4482, 0.7542, 0.7798], ["O", 0.3028, 0.0064, 0.3732], ["O", 0.9204, 0.6343, 0.5954], ["Ti", 0.6184, 0.8144, 0.8714], ["O", 0.0361, 0.36, 0.1966], ["Ti", 0.5743, 0.4772, 0.5121], ["Ti", 0.1832, 0.7505, 0.1922], ["Ti", 0.9806, 0.7499, 0.4828], ["Hf", 0.9273, 0.8856, 0.991], ["O", 0.3522, 0.8237, 0.5253], ["O", 0.808, 0.5111, 0.1635], ["O", 0.0889, 0.1134, 0.2696], ["O", 0.483, 0.8469, 0.2747], ["Hf", 0.9703, 0.2711, 0.3585], ["O", 0.719, 0.4715, 0.6106], ["O", 0.2852, 0.1756, 0.8617], ["Ti", 0.8284, 0.6633, 0.2293], ["Ti", 0.8556, 0.7356, 0.7484], ["O", 0.695, 0.7235, 0.3026]]}, "run_times": ["r²SCAN and HSE06 on the channel's crystal in our DFT code (8 atoms): 28 s on 16 vCPUs (AMD EPYC).", "melt and quench of the insulator on the channel with PET-MAD, 10 runs (250 atoms): 639 to 1,597 s each on 16 vCPUs (AMD EPYC, Intel Xeon).", "r²SCAN relaxation of the stack in our DFT code, 10 runs (250 atoms): 276 to 652 s each on 16 vCPUs (AMD EPYC, Intel Xeon).", "melt, quench and vibrations of the glass with PET-MAD, on its energy's gradient, 6 runs (105 atoms): 3,963 to 4,126 s each on 4 vCPUs (AMD EPYC).", "r²SCAN relaxation of the glass in our DFT code, 6 runs (105 atoms): 159 to 551 s each on 16 vCPUs (AMD EPYC, Intel Xeon).", "levels of the glass in our DFT code, once with HSE06 and twice with dielectric-dependent PBE0, 6 runs (105 atoms): 315 to 553 s each on 16 vCPUs (AMD EPYC, Intel Xeon)."]}